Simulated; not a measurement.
{"formula": "La2Co3RuP4", "space_group": "P-4m2", "property": "Mössbauer parameters", "of": {"nucleus": "99Ru"}, "method": {"name": "r²SCAN", "program": "dft", "known_error": "In our tests its isomer shifts missed 11 measured ones by 0.06 mm/s on average, of a range of 1.9."}, "notes": ["The parameters are for atoms at rest. Velocities are for the γ ray of 89.4 keV. The coupling is eQVzz, for the excited level's tabulated quadrupole moment Q of +231 mb (Stone, IAEA, INDC(NDS)-0833, 2021).", "The isomer shift is against Ru metal, from the density at the nucleus by a straight line that is fitted to the measured shifts of 11 sites. Four of those are complex ions, which we calculated in salts of our own choice. We haven't compared this nucleus's calculated couplings with measured ones.", "The remaining notes are on the crystal's structure and ground state.", "r²SCAN puts the magnetic metals Cr, Fe and Co too low in energy beside many of their compounds, so one that has been made can seem unstable, most of all where that element is among its competing phases."], "structure": {"cell": {"a": 4.047, "c": 9.371}, "sites": [["La", "2g", 0, 0.5, 0.2626], ["Co", "1a", 0, 0, 0], ["Co", "2g", 0, 0.5, 0.6071], ["Ru", "1b", 0.5, 0.5, 0], ["P", "1c", 0.5, 0.5, 0.5], ["P", "1d", 0, 0, 0.5], ["P", "2g", 0, 0.5, 0.8671]], "relaxed_in": "r²SCAN", "starting_structure": "a calculated one from the Alexandria database"}, "values": {"sites": {"Ru": {"isomer_shift_mm_per_s": -0.38, "quadrupole_coupling_mm_per_s": -0.15, "Vzz_1e21_V_per_m2": -1.96, "asymmetry": 0, "Vzz_axis": "along c"}}}, "ground_state": {"method": "r²SCAN", "program": "dft", "energy_above_hull_meV_per_atom": 71, "magnetic_order": "none"}, "notes_on_the_results": {"notes": ["By Löwdin's projections, Ru's d orbitals hold 7.46 electrons, and dxy + dx²−y² − (dxz + dyz)/2 − dz² is −0.21, with z along the axis of Vzz. These counts move charge from anions to cations, so they compare only between sites with like neighbours, and to about 0.03 electron. A positive imbalance makes Vzz more positive, but uneven p orbitals, which aren't counted, often outweigh it."]}, "run_times": {"this_property": ["r²SCAN single point with electric field gradients (10 atoms, 2,400 k-points): 27 s on 16 vCPUs (AMD EPYC).", "r²SCAN single point with electric field gradients (10 atoms, 1,210 k-points): 52 s on 4 vCPUs (AMD EPYC).", "r²SCAN single point (10 atoms, 576 k-points): 43 s on 4 vCPUs (AMD EPYC).", "Together these used 14 vCPU-minutes."]}}